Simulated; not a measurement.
{"step": "Si–H–Si → Si–Si + H on a nearby anion, in a cell of charge +1", "site": "one of the stack's own Si–Si bonds", "place": "1.6 Å into the Si₀.₅Ge₀.₅ from interface 1, strained Si₀.₅Ge₀.₅(001) under SiO₂", "stack": "SiO₂ on strained Si₀.₅Ge₀.₅(001)", "series": ["the reactions of one bond (at Si89–Si104, one of the stack's own Si–Si bonds) in a stack of SiO₂ on strained Si₀.₅Ge₀.₅(001), by the reagent"], "model": "The clean cell has 208 atoms and is 10.9 × 10.9 Å in the plane. It repeats 18 Å of Si₀.₅Ge₀.₅ and 12 Å of amorphous SiO₂, with no vacuum. In the plane the Si₀.₅Ge₀.₅ has r²SCAN's lattice constant of Si (a = 5.444 Å). The alloy is ordered, but its atoms that bond to the film's anions are all Si, and so are those that bear H. Its band edges are those of a 16-atom cell, which in r²SCAN lay within 0.06 eV (about 10% of the gap) of the mean of six random 64-atom ones. The film is one small, fully bonded network of about 2.2 g/cm³, which stands in for the glass. The channel's atoms with one, two and three bonds to O number 2, 5 and 2 at interface 1, and 2, 5 and 0 at interface 2. The cell has the bonds of a model of SiO₂ on Si(001). That is one of 48 networks that were annealed by switching bonds under a model of springs, with six H atoms on chosen sorts of site. The learned potential PET-MAD relaxed the lowest, and r²SCAN chose among eight for a low energy, a clean gap, a small field in the channel and a usual density. The cell was aged until 47 anneals and pushes with PET-MAD proposed nothing that r²SCAN put 0.01 eV lower. r²SCAN then relaxed its atoms and its period. A real interface has many local structures, and this is only one. The disorder of so small a cell leaves a built-in field of about 0.5 V/nm in the film, in HSE06, which shifts its levels with depth.", "method": "Plane-wave PAW DFT in our DFT code, with waves that fade out about a cutoff of 510 eV and end at 561, the one k-point (¼, ¼, ¼) and 0.01 eV of Gaussian smearing. A model of springs sketched routes for this step, with its possible partners and the sides from which they meet. A learned potential followed those, and proposed 4 routes. The meta-GGA r²SCAN took a single point at each one's top, and relaxed the ends of each, with all atoms free in a fixed lattice. It ran a climbing-image nudged elastic band of five inner images on 3 of them, and the one with about the lowest top is given, with a preference for the named bonds and for low ends. The screened hybrid HSE06 then relaxed that route's ends and band again. The values in the double range-separated hybrid HISS are single points on HSE06's structures. A charge's periodic images are removed by this study's own solution of Komsa and Pasquarello's model for layered dielectrics. A band edge is the bulk's in the same functional, lined up by the potential in its layer. Every functional's start, top and end were solved with a search for lower electronic states. This is one step at one site of one model, and another mechanism can be lower. The energies have no vibrations, tunnelling or temperature.", "known_errors": "Against 10 measured activation energies of H₂'s reaction with dangling bonds and of the H's loss, with zero-point terms, HSE06 was 0.35 eV off on average (16% of their size). That missed our marks, but beat predicting no change between like cases. The others' mean misses were: HISS 0.36 eV (17%), r²SCAN 0.39 eV (18%). At the Si and Ge of a channel, its barriers counted from H₂ in the gas were on average 0.33 eV too low (21%), and its energies to free an H atom 0.48 eV too high (18%). Some of the measured barriers count from H₂ dissolved in the oxide, which could move that first error by 0.1 eV (6%) either way. Those are all in Si, SiGe, SiC or SiO₂, and no other material's, passivant's or step's energy was checked. In 162 cases drawn at random, a wider search from another seed found a top over 0.1 eV lower in r²SCAN for 11, by up to 1.05 eV (65% of its barrier). In 124 cases, VASP's r²SCAN barrier on the same structures differed by 0.01 eV on average (0.9%).", "notes": ["In r²SCAN another route's end, with the products placed otherwise, lies 0.42 eV under this one's, so the barrier from there is that much higher."], "conventions": "The reaction energy is the end's less the start's. Each is this route's own local minimum, with the reactants or the products side by side, and their lowest form can lie well under it. Atoms keep their numbers in the clean stack, but for added ones and the site's own H, which follow those, and z runs across the layers. Each near atom is given in one periodic image, so a bond may cross the cell's edge. An IAO charge is an atom's charge in our DFT code's intrinsic atomic orbitals. This thin cell's gap is wider than the bulk's, so it can hold a carrier on atoms that it would leave in a thick layer.", "bonds_in_HSE06": {"broken": ["Si89–H209", "Si104–H209"], "formed": ["Si89–Si104", "O197–H209"]}, "barrier_eV": {"HSE06": 1.48, "HISS": 1.77, "r²SCAN": 1.44}, "reverse_barrier_eV": {"HSE06": 0.89, "HISS": 1.13, "r²SCAN": 0.7}, "reaction_energy_eV": {"HSE06": 0.59, "HISS": 0.64, "r²SCAN": 0.74}, "agreement_of_the_functionals": {"spread_of_the_barrier": "0.33 eV, or 22% of HSE06's barrier", "all_give_the_reaction_energy_one_sign": true}, "paths": {"HSE06": {"distance_along_it_angstrom": [0.0, 0.69, 1.43, 2.06, 2.71, 3.27, 3.93], "uncorrected_energy_eV": [0.0, 0.07, 0.55, 1.45, 0.79, 0.6, 0.54], "lengths_angstrom": {"Si89–Si104": [3.01, 2.95, 2.66, 2.48, 2.38, 2.34, 2.33], "Si89–H209": [1.61, 1.64, 1.75, 2.12, 2.64, 2.94, 3.1], "Si104–H209": [1.59, 1.59, 1.59, 1.87, 2.34, 2.58, 2.78], "O197–H209": [3.1, 2.64, 2.01, 1.31, 0.98, 0.97, 0.97]}}, "r²SCAN": {"distance_along_it_angstrom": [0.0, 0.69, 1.27, 1.96, 2.48, 3.16, 3.74], "uncorrected_energy_eV": [0.0, 0.1, 0.49, 1.41, 0.95, 0.73, 0.69], "lengths_angstrom": {"Si89–Si104": [3.03, 2.92, 2.67, 2.46, 2.39, 2.34, 2.33], "Si89–H209": [1.62, 1.65, 1.77, 2.16, 2.58, 2.95, 3.09], "Si104–H209": [1.59, 1.58, 1.57, 1.87, 2.29, 2.59, 2.73], "O197–H209": [3.01, 2.53, 2.04, 1.29, 0.99, 0.98, 0.98]}}}, "hydrogen's_vibrations_in_r²SCAN": {"moving_atoms_with_all_others_held": ["H209"], "harmonic_modes_per_cm": {"start": [669, 948, 1951], "top": ["1286i", 887, 1323], "end": [457, 1157, 3429]}, "zero_point_energy_to_add_eV": {"barrier": {"H": -0.084, "D": -0.059}, "reverse_barrier": {"H": -0.176, "D": -0.124}, "reaction_energy": {"H": 0.091, "D": 0.065}}}, "rates": {"about": "Estimates as (kT/h) exp(−barrier/kT), with any zero-point term above, and with no entropy or tunnelling. They are for atoms that already lie as at that end, so the supply of a reactant isn't in them. A barrier under 0.15 eV has none, nor has a path with no top between its ends, or an end that is held or that lies over a dip. The isotope ratio is from the harmonic partition functions of the modes above. An error of 0.1 eV is a factor of 18 at 125 °C, and of 6 at 400 °C.", "forward at 125 °C": {"log10_per_second": {"HSE06": -4.8, "HISS": -8.4, "r²SCAN": -4.2}, "spread_in_decades": 4.2, "rate_over_that_with_D_for_every_moving_H": 2.2}, "forward at 400 °C": {"log10_per_second": {"HSE06": 2.7, "HISS": 0.5, "r²SCAN": 3.0}, "spread_in_decades": 2.5, "rate_over_that_with_D_for_every_moving_H": 1.7}, "reverse at 125 °C": {"log10_per_second": {"HSE06": 3.9, "HISS": 0.8, "r²SCAN": 6.3}, "spread_in_decades": 5.5, "rate_over_that_with_D_for_every_moving_H": 5.0}, "reverse at 400 °C": {"log10_per_second": {"HSE06": 7.8, "HISS": 6.0, "r²SCAN": 9.2}, "spread_in_decades": 3.2, "rate_over_that_with_D_for_every_moving_H": 2.7}}, "electrons_in_HSE06": {"gap of Si₀.₅Ge₀.₅, eV": 0.74, "start": {"iao_charges": {"H209": -0.18, "Si89": 0.78, "Si104": 1.27, "O197": -0.91}}, "top": {"iao_charges": {"H209": 0.22, "Si89": 0.54, "Si104": 1.0, "O197": -0.79}, "localised orbitals over the valence edge of Si₀.₅Ge₀.₅": [{"eV": 0.7, "spin": "both", "filling": 0.0, "largest_shares": {"Si89": 0.16, "H209": 0.11, "Si104": 0.07, "Si83": 0.06}}]}, "end": {"iao_charges": {"H209": 0.44, "Si89": 0.46, "Si104": 0.98, "O197": -0.73}}}, "ends_in_HSE06": {"start": [{"atom": "H209", "bonds_angstrom": {"Si104": 1.593, "Si89": 1.614}, "bond_angles_degrees": [139.7]}, {"atom": "Si89", "bonds_angstrom": {"O107": 1.604, "H209": 1.614, "Si83": 2.28, "Ge86": 2.335}, "bond_angles_degrees": [92.3, 102.7, 108.7, 110.3, 117.3, 121.6]}, {"atom": "Si104", "bonds_angstrom": {"H209": 1.593, "O196": 1.608, "O144": 1.61, "Si96": 2.274}, "bond_angles_degrees": [97.4, 103.7, 107.6, 112.5, 115.0, 117.8]}, {"atom": "O197", "bonds_angstrom": {"Si97": 1.613, "Si138": 1.623}, "bond_angles_degrees": [145.9]}], "end": [{"atom": "H209", "bonds_angstrom": {"O197": 0.975}}, {"atom": "Si89", "bonds_angstrom": {"O107": 1.654, "Si83": 2.301, "Si104": 2.327, "Ge86": 2.358}, "bond_angles_degrees": [103.4, 105.3, 105.9, 106.7, 112.2, 122.0]}, {"atom": "Si104", "bonds_angstrom": {"O144": 1.656, "O196": 1.663, "Si96": 2.284, "Si89": 2.327}, "bond_angles_degrees": [104.7, 105.9, 107.1, 112.4, 112.6, 114.1]}, {"atom": "O197", "bonds_angstrom": {"H209": 0.975, "Si138": 1.728, "Si97": 1.794}, "bond_angles_degrees": [108.6, 110.0, 141.0]}]}, "near_atoms_in_HSE06_angstrom": {"start": {"H209": [-0.19, -0.97, -1.18], "O197": [0.46, 1.1, 1.03], "Si104": [-1.56, -1.36, -0.47], "Si89": [0.34, -0.08, -2.42], "O107": [1.21, 0.86, -1.46], "Si97": [0.93, 1.94, -0.27], "O196": [-0.92, -2.07, 0.83], "O144": [-2.33, 0.01, -0.1], "Si138": [0.19, 1.14, 2.63], "H106": [3.2, -0.4, 0.05], "O192": [0.86, -0.22, 3.23], "O173": [-1.39, 1.08, 3.0], "O108": [2.43, 2.58, -0.28], "Si131": [-0.14, -3.35, 1.51], "Si101": [-3.47, 1.12, -0.59], "Si102": [-0.68, 3.55, -0.74], "Ge86": [-1.22, 1.24, -3.54], "O177": [0.83, 2.51, 3.14], "Si83": [1.7, -1.54, -3.53], "Si96": [-2.55, -2.77, -1.94], "H109": [-1.12, 3.94, 0.6], "O204": [0.31, -2.86, 2.97], "Si134": [0.21, -1.54, 3.91], "Ge103": [-3.83, -3.81, -0.19], "Si74": [3.06, -0.04, -4.73]}, "top, those over 0.1 Å from the start": {"H209": [0.0, 0.0, 0.0], "O197": [0.41, 0.93, 0.83], "Si104": [-1.37, -1.19, -0.46], "Si89": [0.19, -0.18, -2.1], "O107": [1.23, 0.97, -1.57], "Si97": [0.97, 2.03, -0.36], "O144": [-2.44, -0.04, 0.0], "Si138": [0.2, 1.07, 2.51], "O192": [0.88, -0.26, 3.12], "Ge86": [-1.21, 1.18, -3.46], "O177": [0.93, 2.46, 2.82], "Si83": [1.59, -1.53, -3.38], "Si96": [-2.41, -2.66, -1.94], "Ge103": [-3.73, -3.73, -0.2], "Si74": [2.98, -0.06, -4.63]}, "end, those over 0.1 Å from the start": {"H209": [0.53, 0.07, 0.86], "O197": [0.5, 1.02, 1.08], "Si104": [-1.34, -1.25, -0.71], "Si89": [0.15, -0.28, -2.2], "O107": [1.14, 0.7, -1.31], "Si97": [0.94, 1.97, -0.37], "O196": [-0.62, -1.92, 0.63], "Si138": [0.19, 1.22, 2.77], "O192": [0.86, -0.14, 3.3], "O173": [-1.39, 1.19, 3.08], "Si131": [-0.09, -3.26, 1.42], "Ge86": [-1.13, 1.19, -3.53], "O177": [0.89, 2.61, 3.03], "Si83": [1.61, -1.53, -3.46], "O204": [0.32, -2.76, 2.9]}}, "other_routes_in_r²SCAN": ["Its top lies 0.28 eV over the given one's.", "Its top lies 0.30 eV over the given one's."], "run_times": ["r²SCAN relaxation in our DFT code (208 atoms): 57 s on 16 vCPUs (AMD EPYC).", "r²SCAN single point with a search for lower states in our DFT code, 4 runs (208 to 209 atoms): 113 to 373 s each on 16 vCPUs (AMD EPYC, Intel Xeon).", "sketches of the reaction's routes from a model of springs: 5 s on 2 vCPUs (AMD EPYC).", "searches for saddles and their ends with a learned potential, and not DFT (209 atoms): 30 s on one shared H100.", "r²SCAN single point in our DFT code, 4 runs (209 atoms): 56 to 133 s each on 16 vCPUs (AMD EPYC 9755, Intel Xeon, Intel Xeon 6975P-C).", "r²SCAN relaxation of a reaction's end in our DFT code, 8 runs (209 atoms): 93 to 277 s each on 16 vCPUs (AMD EPYC, Intel Xeon).", "r²SCAN elastic band in our DFT code, 3 runs (209 atoms): 939 to 1,420 s each on 16 vCPUs (Intel Xeon).", "HSE06 relaxation in our DFT code (208 atoms): 292 s on 16 vCPUs (AMD EPYC).", "HSE06 single point with a search for lower states in our DFT code (208 atoms): 31 s on one H200.", "HSE06 relaxation of a reaction's end in our DFT code, 2 runs (209 atoms): 328 to 466 s each on 16 vCPUs (Intel Xeon).", "HSE06 elastic band in our DFT code (209 atoms): 1,769 s on 32 vCPUs (Intel Xeon).", "HSE06 single point with a search for lower states in our DFT code, 3 runs (209 atoms): 33 to 35 s each on one H100.", "HISS single point with a search for lower states in our DFT code, 4 runs (208 to 209 atoms): 47 to 64 s each on one H100.", "r²SCAN displacements of hydrogen in our DFT code, 3 runs (209 atoms): 150 to 240 s each on 16 vCPUs (AMD EPYC, Intel Xeon)."]}